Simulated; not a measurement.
{"film": "amorphous In–Zn oxide (In:Zn = 1:1)", "defect": "an oxygen vacancy", "method": "Plane-wave PAW DFT in VASP 6.6.1, with the potentials In_d, Ga_d_GW, Zn, O and H, at 450 eV, in a periodic amorphous cell of about 72 metal atoms, made self-consistent at the one k-point (¼, ¼, ¼). Each run begins with a rough one in PBEsol, which in a charged cell gives a BRMIX warning, as it starts from neutral atoms. Every run is a single point at a structure that r²SCAN relaxed in our DFT code, in a cell that a learned potential had quenched. A defect's structure is a minimum from a search about one site. It needn't be the lowest there, nor its charge the stable one. The cell has one defect for about 100 O, and a uniform background cancels any charge. Its O are matched to the perfect film's by the least movement, which also names any vacant site, and a distance from the defect is from the nearest of that site and its H. r²SCAN and LAK are meta-GGAs, and HSE06 is a screened hybrid. A quadrupole coupling, as NMR sees it, is C_Q = eQV_zz/h, where V_zz is the largest principal value in size of the electric field gradient at the nucleus, with the atoms at rest and no spin. η is that tensor's asymmetry, from 0 to 1, and near 1 the sign of C_Q means little. Q is 2.85783 for ²H, −25.58 for ¹⁷O, 772 for ¹¹⁵In, 107 for ⁷¹Ga and 122 for ⁶⁷Zn, in mb (Pyykkö, Mol. Phys. 116, 1328, 2018), the last good to 8%. The cores are frozen, so their polarisation is left out. The atoms described are any H, any hydroxyl's O, the nearest metal to any H on metal and, where electrons are trapped, the nearby metal or pair of metals whose spheres gain most s electrons in r²SCAN. Beside an H, those must also match the metals that hold the electrons in our DFT code. If that leaves no O or no metal, the most changed one is added, which is that within 4 Å whose 1s level the defect moves most, up or down. In, Ga and Zn count as bonded to O within 2.65, 2.35 and 2.5 Å, and to H within 2.45, 2.2 and 2.25, and H to O within 1.3.", "film's_making": "The film is modelled by 7 cubic, periodic and stoichiometric cells of 162 atoms, with no surface and no hydrogen of their own. A learned potential cooled each from a melt, at 10 K/ps from 1,900 to 700 K, at no pressure. 5 more of this film's cells were dropped for beginning to crystallise. r²SCAN relaxed the cells to zero pressure, though a cube keeps a shear stress of about 1 GPa, and aged them: it put a vacancy (neutral, and +2) or a proton at each O, or a hydride beside each metal atom, relaxed, undid that and relaxed again, and kept any form that was over 0.04 eV lower with no O–O or metal–metal bond. A wider search can still find lower ones. A sputtered or ALD film isn't made so, and its structure may differ.", "known_errors": "Against PySCF's r²SCAN with all electrons in 11 small molecules, the gradients at In, Ga and Zn were on average 10 to 12% too small with the usual potentials, and 2 to 4% with semicore ones, which free the next s and p shells. With either they were about 4% too small at O, and 3% too large at H. In four cells of amorphous InGaZnO₄, semicore potentials raised In's by 10%, Ga's by 9% and Zn's by 4%. No value here is corrected for that. In five defects' cells with the usual potentials, a cutoff of 600 eV or four k-points moved an element's in r²SCAN by under 1% on average. No larger cell was tried, and no second code has repeated a film.", "lab_check": "Against seven measured couplings of Zn, Ga and O in crystalline oxides and hydroxides, r²SCAN's median miss was 20%, which misses our bar of 15%, LAK's 20% and HSE06's 18%. r²SCAN's were 20 to 26% too small at three Ga, 43% at the one Zn, and up to 17% too large at three O. With semicore potentials, which we tried afterwards, its median miss was 18%. We found none at In or H, or in a film.", "series": "Quadrupole couplings: oxygen vacancies in amorphous In–Zn oxide (In:Zn = 1:1)", "cell": {"name": "cell 4, site 126", "atoms_with_no_defect": "In36 Zn36 O90", "side_Å": 12.76, "film's_density_g/cm³": 6.32}, "charge": "+2", "metals_about_the_vacant_site_in_the_perfect_film": "In4", "atoms_within_4_Å_of_the_defect_or_described_below,_by_their_numbers_in_this_cell,_xyz_in_Å": "the vacant site: 0.00 0.00 0.00; O 108: 1.03 1.09 1.69; In 7: -1.62 -0.27 -1.59; In 8: -0.98 1.69 1.29; In 17: 2.19 0.84 -0.07; In 18: 0.61 -0.96 2.18; O 112: -1.46 -0.29 2.04; O 93: 2.17 -1.19 0.76; O 102: -0.05 -1.58 -2.21; O 123: -2.46 1.32 -0.18; O 84: -0.68 1.20 -2.69; O 101: -2.26 -2.04 -0.58; O 133: 2.41 -0.06 -2.03; In 31: 1.94 -2.18 -1.64; O 113: 1.95 2.68 -0.94; O 105: -0.38 -2.75 2.25; O 122: 0.89 -3.48 -0.38; In 29: -2.37 -2.31 1.56; Zn 51: 1.04 0.78 -3.43; O 92: -0.62 3.64 0.75", "about_this_form": ["This form is a minimum in r²SCAN, but not in HSE06. Relaxing it in HSE06 in our DFT code led to another structure, with a move of 0.6 Å and a formation energy about 0.1 eV lower. All values here, HSE06's included, are at r²SCAN's structure.", "The film doesn't go back once this defect is undone, so its changes include a lasting rearrangement."], "nuclei": [{"nucleus": "¹⁷O of atom 108", "is": "the most changed O within 4 Å", "neighbours_(and_how_many_O_each_metal_has)": "Zn at 2.07 Å (4 O), In at 2.13 Å (5 O), In at 2.14 Å (5 O), In at 2.14 Å (5 O)", "from_the_defect_Å": 2.26, "in_the_perfect_film": "Zn at 1.91 Å (5 O), In at 2.16 Å (6 O), In at 2.21 Å (6 O), In at 2.26 Å (6 O)", "moved_from_there_Å": 0.28, "in_the_perfect_film_in_r²SCAN": {"C_Q_MHz": 2.06, "η": 0.16}, "C_Q_MHz": {"r²SCAN": 2.01, "LAK": 2.0, "HSE06": 2.02}, "η": {"r²SCAN": 0.93, "LAK": 0.97, "HSE06": 0.86}}, {"nucleus": "¹¹⁵In of atom 8", "is": "the most changed metal within 4 Å", "neighbours": "O at 2.06, 2.10, 2.11, 2.14 and 2.17 Å; nearest metal Zn at 3.03 Å", "from_the_defect_Å": 2.34, "in_the_perfect_film": "O at 2.05, 2.10, 2.15, 2.18, 2.21 and 2.26 Å; nearest metal In at 2.99 Å", "moved_from_there_Å": 0.15, "in_the_perfect_film_in_r²SCAN": {"C_Q_MHz": -193, "η": 0.65}, "C_Q_MHz": {"r²SCAN": 209, "LAK": 208, "HSE06": 222}, "η": {"r²SCAN": 0.42, "LAK": 0.42, "HSE06": 0.42}}], "other_atoms_within_4_Å": {"columns": "the atom (and its neighbours), its distance from the defect in Å, C_Q in MHz in the perfect film in r²SCAN, the same here in r²SCAN, LAK and HSE06, and η here in r²SCAN", "rows": ["In 7 (5 O, was 6 O) 2.29 244 283 280 301 0.76", "In 17 (5 O, was 6 O) 2.35 -127 274 271 293 0.49", "In 18 (5 O, was 6 O) 2.46 -239 -215 -213 -226 0.87", "O 112 (In4) 2.52 2.55 2.15 2.03 2.30 0.74", "O 93 (In4) 2.59 2.97 4.14 3.87 4.38 0.49", "O 102 (In4) 2.72 1.41 3.21 3.09 3.34 0.64", "O 123 (In3Zn) 2.79 -1.42 2.70 2.52 2.90 0.77", "O 84 (In2Zn) 3.02 4.87 5.09 4.65 5.40 0.30", "O 101 (In4) 3.10 1.13 -1.26 -1.20 -1.30 0.22", "O 133 (In3Zn) 3.15 1.64 -1.44 -1.37 -1.48 0.68", "In 31 (6 O, was 5 O) 3.35 178 235 234 247 0.36", "O 113 (InZn2, was In2Zn2) 3.45 -1.64 4.00 3.79 4.15 0.77", "O 105 (In2Zn2) 3.58 3.08 3.11 2.91 3.27 0.89", "O 122 (In3) 3.61 3.05 4.11 3.81 4.35 0.29", "In 29 (6 O) 3.66 -165 -144 -142 -153 0.82", "Zn 51 (4 O) 3.67 14.7 12.1 12.2 12.4 0.96", "O 92 (In3) 3.77 5.04 4.92 4.60 5.19 0.30"]}, "run_times": ["r²SCAN ground state, with core levels and field gradients, in VASP, 2 runs (161 to 162 atoms): 439 to 851 s each on 16 vCPUs (AMD EPYC, Intel Xeon).", "LAK ground state, with core levels and field gradients, in VASP (161 atoms): 815 s on 16 vCPUs (Intel Xeon).", "HSE06 ground state, with core levels and field gradients, in VASP (161 atoms): 2,551 s on 16 vCPUs (AMD EPYC)."]}